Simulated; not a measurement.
{"stack_from_the_bottom_up": "Ru(0001) | NiAl(110), in a second orientation", "subject": "The electrical resistance and the adhesion of a clean, sharp join of two conductors, as at the floor of a via in a chip's wiring.", "series": ["Sharp joins of NiAl and Ru (what changes is their faces or their orientation, and with those the strains of the match)"], "method": {"structure": "Plane-wave PAW r²SCAN in our DFT code, at 0 K, with a smooth cutoff centred on 480 eV and no spin–orbit coupling. The slab has 115 atoms and 70 Å², with vacuum beyond it and a dipole correction. Its crystals share one plane lattice, at which each bulk was relaxed along the normal. Each lead's outer planes keep that bulk's spacing, and the upper ones move as one block. The rest was relaxed with 12 k-points in the plane and 0.2 eV of Gaussian smearing, without spin.", "search": "The learned potentials PET-MAD-XS and PET-MAD proposed forms, in 360 relaxations and short anneals. Those varied each crystal's translation and twin, and the number of each lead's atoms at its face (by whole formula units), which come from or go to its bulk. 2 of 2 independent searches ended within 0.01 J/m² of PET-MAD's lowest. r²SCAN relaxed 1 form, and the lowest that kept both leads' crystals whole is given. The faces, their terminations and orientation, and the repeat were chosen, and not searched. The interfaces were kept sharp, so mixing and reaction weren't tried.", "resistance": "Landauer transmission at zero bias between two semi-infinite perfect crystals, from plane-wave PAW DFT in our DFT code, in r²SCAN, PBEsol and LAK (the meta-GGA of Lebeda, Aschebrock and Kümmel), all on one structure. The junction's potential comes from a slab of 230 atoms, with about 15 Å or more of each crystal, k-points that span 38 Å or more, a Gaussian smearing of 0.1 eV and no search for lower electronic states. Each crystal's potential comes from a bulk run of its own. The plane waves fade out smoothly around 480 eV in r²SCAN, 360 eV in PBEsol and 570 eV in LAK. The conductance per area, G, is averaged over the electrons' energies at 300 K, with the atoms at rest, and is summed over 72 inequivalent k-points in r²SCAN, on a fixed mesh of 14×10. With G₁ and G₂ the perfect crystals' ballistic conductances, the specific resistance is 1/G − (1/G₁ + 1/G₂)/2, a formula that takes the arriving electrons' directions to be randomised. 1 fΩ m² is 10⁻¹⁵ Ω m².", "adhesion": "The work of adhesion parts two materials. A bare lead is left with a perfect, pure face, for which any atoms come from or go to its bulk. Each half keeps the stack's plane lattice, and was shaken and relaxed by r²SCAN, with no search for reconstructions. The energies are single points with 26 k-points and 0.15 eV of smearing, extrapolated to none, each with a search for lower electronic states, which tries other magnetic orders in r²SCAN only. PBEsol and RPBE use r²SCAN's structures, scaled evenly to their own mean volume of the two leads."}, "checks_and_errors": {"resistance": "This method missed its lab check. On sharp joins of 27 pairs of elemental metals, the main method differed from the resistances measured in cold, mostly sputtered multilayers by a factor of 1.8 on average, with 16 too high, and several off by over threefold. A magnet counted by a quarter of the sum of its two spins' resistances. Without the 4 pairs that mix most in those samples the mean factor was 1.6. Where two pairs' measurements differ by over 75%, it ordered them rightly 83% of the time. Through a layer of h-BN it was many orders of magnitude under the one measurement, whose transferred sheet may not have been in clean contact. We found no usable measurement for a conducting liner, a residue or a compound's join. As a second code, SIESTA with TBtrans repeated 88 of our smaller junctions in PBEsol, on the same structures and by the same formula. Of those, 53 had a liner or residue, and 81 were drawn at random. It gave no result on 2 more. It hadn't finished 2 more. Our DFT code's whole resistance differed from SIESTA's by a median 1.9%, and by at most 17%.", "adhesion": "Works of adhesion missed our lab check, on 12 similar pairs, nearly all with Cu. Clean cells at 0 K differed from the measurements, most of which were made hot, by 99% of their size on average (10 too high).", "our_tests_of_these_stacks": "In 12 stacks, longer leads with refined k-points moved the resistance by under 4%, but by 9% through graphene. In eight, denser k-points moved the work by under 1%. Relaxing 4 Å more of each lead moved the work by up to 3%, and the resistance by up to 4% in six joins and by 5, 9 and 21% through three crystalline films. In 12 joins drawn at random, a search of twice the effort from another seed found a form over 0.01 J/m² lower once, by 0.02 J/m². Another orientation can change both values far more. ", "limits": "A real join is often rough, mixed or contaminated. A small repeat has no widely spaced misfit dislocations, and fixes the crystals' orientation and strain."}, "layers_in_r²SCAN": {"lower Ru": {"crystal": "hcp", "surface_cells": 11, "principal_strains_in_the_plane_percent": [1.6, -1.6], "strain_along_the_normal_percent": 0.0}, "upper NiAl": {"crystal": "CsCl type", "surface_cells": 6, "principal_strains_in_the_plane_percent": [1.7, -1.6], "strain_along_the_normal_percent": -0.5, "least_angle_between_its_closest_rows_and_those_of_the_crystal_below_deg": 0}, "atoms_added_to_the_lower_and_the_upper_lead's_perfect_face": [0, 0]}, "resistance": {"by_method": {"r²SCAN": {"specific_resistance_fOhm_m2": 1.31, "conductance_per_fOhm_m2": 0.4788, "perfect_crystal's_ballistic_conductance_per_fOhm_m2": {"lower Ru": 1.69, "upper NiAl": 1.03}, "percent_of_channels_reflected": {"lower Ru": 71.7, "upper NiAl": 53.7}, "percent_that_must_reflect_for_want_of_a_channel_at_the_same_wavevector_of_this_cell": {"lower Ru": 39.0, "upper NiAl": 0.0}, "change_in_the_resistance_on_every_other_k_point_percent": 2.4}, "PBEsol": {"specific_resistance_fOhm_m2": 1.31, "conductance_per_fOhm_m2": 0.478, "perfect_crystal's_ballistic_conductance_per_fOhm_m2": {"lower Ru": 1.68, "upper NiAl": 1.04}, "percent_of_channels_reflected": {"lower Ru": 71.6, "upper NiAl": 54.1}, "percent_that_must_reflect_for_want_of_a_channel_at_the_same_wavevector_of_this_cell": {"lower Ru": 38.0, "upper NiAl": 0.0}, "change_in_the_resistance_on_every_other_k_point_percent": 2.5}, "LAK": {"specific_resistance_fOhm_m2": 1.3, "conductance_per_fOhm_m2": 0.4805, "perfect_crystal's_ballistic_conductance_per_fOhm_m2": {"lower Ru": 1.7, "upper NiAl": 1.03}, "percent_of_channels_reflected": {"lower Ru": 71.7, "upper NiAl": 53.3}, "percent_that_must_reflect_for_want_of_a_channel_at_the_same_wavevector_of_this_cell": {"lower Ru": 39.0, "upper NiAl": 0.0}, "change_in_the_resistance_on_every_other_k_point_percent": 1.2}}, "range_across_methods_as_percent_of_their_mean": 1.0, "what_it_adds_to_a_via_of_10_by_10_nm_in_r²SCAN_ohm": 13.1, "specific_resistance_if_the_join_scattered_every_electron_at_random_from_r²SCAN's_leads_fOhm_m2": 0.779}, "adhesion": {"lower Ru | upper NiAl": {"work_of_adhesion_J_m2": {"r²SCAN": 4.1, "PBEsol": 4.31, "RPBE": 3.41}, "work_functions_of_the_parted_faces_in_r²SCAN_eV": {"lower half": 4.96, "upper half": 4.84}}}, "with_copper_for_comparison": {"Cu(111) | Ru(0001)": {"specific_resistance_fOhm_m2": {"r²SCAN": 1.05, "PBEsol": 1.06, "LAK": 1.04}, "work_of_adhesion_J_m2": {"r²SCAN": 3.33, "PBEsol": 3.56, "RPBE": 2.57}}, "Cu(111) | NiAl(110)": {"specific_resistance_fOhm_m2": {"r²SCAN": 0.364, "PBEsol": 0.358, "LAK": 0.374}, "work_of_adhesion_J_m2": {"r²SCAN": 2.78, "PBEsol": 2.93, "RPBE": 2.12}}}, "bonds_and_charges_in_r²SCAN": {"lower Ru | upper NiAl": {"spacing_of_the_two_first_layers_A": 2.19, "their_ranges_of_heights_A": [0.12, 0.12], "pairs_of_the_two_materials": {"Ru-Al": {"shortest_A": 2.53, "within_3.19_A": {"per_nm2": 27.3, "mean_A": 2.74}}, "Ru-Ni": {"shortest_A": 2.55, "within_3.3_A": {"per_nm2": 25.8, "mean_A": 2.74}}}, "atoms_at_the_interface": {"lower Ru": {"Ru": {"atoms": 11, "mean_bader_charge_e": -0.34}}, "upper NiAl": {"Ni": {"atoms": 6, "mean_bader_charge_e": -1.45}, "Al": {"atoms": 6, "mean_bader_charge_e": 1.97}}}}, "the leads' deeper relaxed planes": {"lower Ru": {"Ru": {"atoms": 22, "mean_bader_charge_e": 0.01}}, "upper NiAl": {"Ni": {"atoms": 12, "mean_bader_charge_e": -1.91}, "Al": {"atoms": 12, "mean_bader_charge_e": 1.95}}}, "net_bader_charge_e_per_nm2": {"lower Ru": -5.0, "upper NiAl": 5.0}}, "structure": {"about": "The relaxed slab. Its first 22 atoms and its next 24 are perfect crystal, which the lower and the upper lead continue.", "cell_A": [[7.0848, 0.0, 0.0], [0.2555, 9.8287, 0.0], [0.0, 0.0, 32.0]], "atoms_A": [["Ru", 0.006, -0.002, 8.631], ["Ru", 6.516, 2.679, 8.631], ["Ru", 5.942, 5.359, 8.631], ["Ru", 5.367, 8.04, 8.631], ["Ru", 4.537, 0.892, 8.631], ["Ru", 3.963, 3.572, 8.631], ["Ru", 3.389, 6.253, 8.631], ["Ru", 2.814, 8.933, 8.631], ["Ru", 1.984, 1.785, 8.631], ["Ru", 1.41, 4.466, 8.631], ["Ru", 0.836, 7.146, 8.631], ["Ru", 1.292, 8.639, 6.5], ["Ru", 0.462, 1.491, 6.5], ["Ru", 6.973, 4.172, 6.5], ["Ru", 6.399, 6.852, 6.5], ["Ru", 5.824, 9.533, 6.5], ["Ru", 4.994, 2.385, 6.5], ["Ru", 4.42, 5.065, 6.5], ["Ru", 3.845, 7.746, 6.5], ["Ru", 3.016, 0.598, 6.5], ["Ru", 2.441, 3.278, 6.5], ["Ru", 1.867, 5.959, 6.5], ["Ni", 3.508, 2.884, 23.215], ["Ni", 1.232, 6.16, 23.215], ["Ni", 6.04, 9.437, 23.215], ["Ni", 5.912, 4.522, 23.215], ["Ni", 3.636, 7.799, 23.215], ["Ni", 1.104, 1.246, 23.215], ["Al", 3.572, 5.341, 23.215], ["Al", 1.296, 8.618, 23.215], ["Al", 5.848, 2.065, 23.215], ["Al", 5.976, 6.98, 23.215], ["Al", 3.444, 0.427, 23.215], ["Al", 1.168, 3.703, 23.215], ["Ni", 2.37, 4.522, 25.23], ["Ni", 7.178, 7.799, 25.23], ["Ni", 4.646, 1.246, 25.23], ["Ni", 4.774, 6.16, 25.23], ["Ni", 2.498, 9.437, 25.23], ["Ni", 7.051, 2.884, 25.23], ["Al", 2.434, 6.98, 25.23], ["Al", 6.987, 0.427, 25.23], ["Al", 4.71, 3.703, 25.23], ["Al", 4.838, 8.618, 25.23], ["Al", 2.306, 2.065, 25.23], ["Al", 7.114, 5.341, 25.23], ["Ru", 1.27, 8.652, 15.023], ["Ru", 0.485, 1.56, 14.969], ["Ru", 6.961, 4.154, 14.936], ["Ru", 6.352, 6.858, 15.016], ["Ru", 5.819, 9.576, 15.037], ["Ru", 5.026, 2.384, 14.967], ["Ru", 4.386, 5.102, 14.977], ["Ru", 3.801, 7.736, 15.051], ["Ru", 3.032, 0.618, 15.0], ["Ru", 2.454, 3.337, 14.945], ["Ru", 1.819, 5.921, 14.975], ["Ru", 0.008, -0.009, 12.921], ["Ru", 6.516, 2.669, 12.853], ["Ru", 5.929, 5.368, 12.898], ["Ru", 5.352, 8.045, 12.926], ["Ru", 4.541, 0.887, 12.886], ["Ru", 3.971, 3.565, 12.886], ["Ru", 3.368, 6.263, 12.9], ["Ru", 2.806, 8.941, 12.913], ["Ru", 2.0, 1.773, 12.892], ["Ru", 1.398, 4.462, 12.865], ["Ru", 0.817, 7.164, 12.915], ["Ru", 1.29, 8.643, 10.775], ["Ru", 0.47, 1.482, 10.759], ["Ru", 6.966, 4.176, 10.758], ["Ru", 6.393, 6.86, 10.778], ["Ru", 5.827, 9.525, 10.77], ["Ru", 4.991, 2.381, 10.754], ["Ru", 4.416, 5.07, 10.767], ["Ru", 3.841, 7.747, 10.776], ["Ru", 3.015, 0.593, 10.763], ["Ru", 2.446, 3.276, 10.757], ["Ru", 1.858, 5.965, 10.77], ["Ni", 7.175, 7.851, 17.236], ["Ni", 4.609, 1.194, 17.202], ["Ni", 2.377, 4.565, 17.202], ["Ni", 2.52, 9.395, 17.221], ["Ni", 7.013, 2.88, 17.189], ["Ni", 4.784, 6.235, 17.222], ["Al", 6.984, 0.411, 17.148], ["Al", 4.689, 3.716, 17.124], ["Al", 2.434, 7.01, 17.176], ["Al", 2.263, 2.031, 17.115], ["Al", 7.125, 5.4, 17.133], ["Al", 4.852, 8.622, 17.2], ["Ni", 6.041, 9.461, 19.219], ["Ni", 3.484, 2.888, 19.14], ["Ni", 1.243, 6.153, 19.192], ["Ni", 1.082, 1.265, 19.176], ["Ni", 5.915, 4.528, 19.147], ["Ni", 3.64, 7.797, 19.226], ["Al", 5.826, 2.074, 19.169], ["Al", 3.58, 5.345, 19.178], ["Al", 1.298, 8.626, 19.206], ["Al", 1.156, 3.708, 19.157], ["Al", 5.99, 6.99, 19.203], ["Al", 3.429, 0.432, 19.197], ["Ni", 4.647, 1.252, 21.206], ["Ni", 2.366, 4.519, 21.201], ["Ni", 7.181, 7.801, 21.213], ["Ni", 7.046, 2.89, 21.204], ["Ni", 4.772, 6.16, 21.203], ["Ni", 2.501, 9.436, 21.213], ["Al", 4.706, 3.705, 21.185], ["Al", 2.431, 6.975, 21.212], ["Al", 6.99, 0.436, 21.208], ["Al", 7.111, 5.339, 21.197], ["Al", 4.841, 8.622, 21.215], ["Al", 2.303, 2.069, 21.192]]}, "run_times": ["r²SCAN relaxation of a bulk crystal, in our DFT code, 2 runs (2 atoms): 6 to 8 s each on 8 vCPUs (AMD EPYC).", "r²SCAN relaxation of the bulk crystals on their common plane lattice, in our DFT code (2 atoms): 335 s on 16 vCPUs (Intel Xeon).", "search for the stack's forms with the learned potentials PET-MAD-XS and PET-MAD, 2 runs (115 atoms): 318 to 429 s each on 16 vCPUs (AMD EPYC).", "r²SCAN relaxation of the stack, in our DFT code (115 atoms): 934 s on 16 vCPUs (Intel Xeon).", "r²SCAN single point, in our DFT code (115 atoms): 69 s on one H100.", "r²SCAN relaxation of one of the parted halves, in our DFT code, 2 runs (55 to 60 atoms): 60 s each on 16 vCPUs (AMD EPYC).", "r²SCAN single point, in our DFT code, 2 runs (55 to 60 atoms): 358 to 2,697 s each on 16 vCPUs (AMD EPYC, Intel Xeon).", "PBEsol relaxation of a bulk crystal, in our DFT code (2 atoms): 10 s on 16 vCPUs (AMD EPYC).", "PBEsol relaxation of a bulk crystal, in our DFT code (2 atoms): 8 s on 8 vCPUs (AMD EPYC).", "PBEsol single point, in our DFT code, 2 runs (55 to 60 atoms): 250 to 589 s each on 16 vCPUs (Intel Xeon, Intel Xeon 6975P-C).", "RPBE relaxation of a bulk crystal, in our DFT code (2 atoms): 13 s on 16 vCPUs (AMD EPYC).", "RPBE relaxation of a bulk crystal, in our DFT code (2 atoms): 11 s on 8 vCPUs (AMD EPYC).", "RPBE single point, in our DFT code, 2 runs (55 to 60 atoms): 248 to 740 s each on 16 vCPUs (AMD EPYC 9755, Intel Xeon).", "PBEsol single point, in our DFT code (115 atoms): 29 s on one H100.", "RPBE single point, in our DFT code (115 atoms): 39 s on one H100.", "r²SCAN transmission in our DFT code (230 atoms): 178 s on one H100.", "PBEsol transmission in our DFT code (230 atoms): 87 s on one H100.", "LAK transmission in our DFT code (230 atoms): 147 s on one H100."]}